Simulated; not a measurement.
{"compound": "Zr(C5Me5)(C7H15N2)(Me)2", "formula": "C19H36N2Zr", "g_per_mol": 383.7, "ligands_with_charges_guessed_from_their_bond_lengths": {"C5Me5": "Cc1c(C)c(C)[c-](C)c1C, bound by 5 C", "C7H15N2": "CCN=C[N-]C(C)(C)C, bound by 2 N", "Me": "[CH3-], bound by 1 C"}, "crystal": "The start is a measured structure (at 203 K, 2004, doi:10.1021/om049835z; COD 4063033). Some of its sites were disordered, and only one of each was kept. As it's used here, it's in P2_1/c and is made of molecules, with 4 C19H36N2Zr in a primitive cell.", "method": "Plane-wave PAW DFT in VASP 6.6.1, at 520 eV, without spin–orbit coupling. rev-vdW-DF2 relaxed the crystal, with its cell and in its starting symmetry unless a mode at Γ proved clearly unstable, and the free molecule. r²SCAN-D4, r²SCAN+rVV10 and, in all but the dearest crystals, PBE0-D4 are single points on those structures. The compound is taken to stay this crystal and to evaporate whole: melting, other crystal forms, the loss of a ligand and decomposition weren't calculated, so a value doesn't show that it can be sublimed. Each molecule is in a cube that keeps it over 9 Å from its images, with a dipole correction. The crystal's k-mesh is 2×2×1 for its energies, in a primitive cell of 10.0×11.5×17.2 Å, and repeats over at least 10.5 Å for its relaxation. PBE0's exact exchange is cut off at 7 Å in both phases. No larger or smaller molecule was tried in the vapour. Its vibrations weren't calculated, so it has no vapour pressure, and the crystal's stability is untested.", "known_errors": ["In a check against measurements, rev-vdW-DF2 met our marks for enthalpies and temperatures, but missed our mark for changes between like compounds. They're mostly halides, carbonyls, cyclopentadienyls and β-diketonates, with no amide or alkoxide. Some vibrations, single points and gases' shapes were redone after its first scores.", "On 69 measured crystals the enthalpy's mean error was 13% in rev-vdW-DF2, 13% in r²SCAN-D4, 19% in r²SCAN+rVV10 and 11% in PBE0-D4, with biases of +8%, +3%, +17% and +3%. Part of that is the measurements', as two of one compound differ by 13% on average, in the 39 that have several. In rev-vdW-DF2 the change between 92 like pairs was off by 14 kJ/mol (81% of its mean size), with the right sign in 40 of the 53 changes of 10 kJ/mol or more.", "On 29, the kelvins at which a measured pressure is reached were off by 8%, 12%, 8% and 12%, in that order of methods, and the pressures by a mean 1.0, 1.6, 1.0 and 1.7 powers of ten. For the 16 metal-organics, hypothetical packings included, log10 of the calculated pressure over the measured one averaged +1.2, +1.9, +0.1 and +2.4, and 9 M(acac)3's entropies of sublimation were 12 to 20% too high, which r²SCAN+rVV10's high enthalpies offset.", "Hypothetical packings were off by 24% in 25 enthalpies and 15% in 6 temperatures, in rev-vdW-DF2. The worst temperature, ZrBr4's, was off by -44%.", "A second DFT program, our DFT code, repeated 44 early crystals' static energies on the same structures. It differed by a mean 1.5% in r²SCAN+rVV10, but was always lower in rev-vdW-DF2: by 4 to 7% for compounds with carbon, and by up to 18% for halides.", "In small crystals, 680 eV (six tested) or finer grids (five) moved the static energies by 0.6% at most. Another 3 Å on the least vacuum and the mesh's least repeat (eleven) moved them by up to 0.3%, or 2% in SbI3. A larger cell for the vibrations moved six crystals' entropies by up to 1.6%, and their lowest optical modes by up to 7%, but in 39 whose first cell had forces of over 0.04 eV/Å it moved the entropy by up to 6%, and in 17 of those a low mode by 10 to 58%. ", "For a random 30 early molecules of over 35 atoms, a longer search of the gas's shapes, from another seed, gained at most 0.6 kJ/mol (0.3% of the static energy). "], "spin": {"net_unpaired_electrons": "0", "about": "No other spin of the crystal's own molecule was calculated."}, "sublimation": [{"change": "Zr(C5Me5)(C7H15N2)(Me)2, crystal → Zr(C5Me5)(C7H15N2)(Me)2, gas", "static_energy_kJ_per_mol": {"rev-vdW-DF2": 132.2, "r²SCAN-D4": 114.8, "r²SCAN+rVV10": 137.9, "PBE0-D4": 104.2, "range": "33.7 kJ/mol, 28% of their mean size"}, "enthalpy_at_298_K_kJ_per_mol_guessed_as_2RT_less": {"rev-vdW-DF2": 127.3, "r²SCAN-D4": 109.8, "r²SCAN+rVV10": 132.9, "PBE0-D4": 99.3, "range": "33.6 kJ/mol, 29% of their mean size"}}], "parts_of_the_first_static_energy_kJ_per_mol": {"parting_the_rigid_molecules_in_rev-vdW-DF2": 137.9, "their_relaxing_in_the_gas_in_rev-vdW-DF2": -5.6, "the_D4_term_of_r²SCAN-D4": 77.6, "the_D4_term_of_PBE0-D4": 123.0}, "in_rev-vdW-DF2": {"mean_bonds_Å": {"measured": {"Zr–N": 2.29, "Zr–C": 2.457}, "relaxed_crystal": {"Zr–N": 2.301, "Zr–C": 2.459}, "gas": {"Zr–N": 2.299, "Zr–C": 2.459}}, "crystal": {"density_g_per_cm3": 1.31, "short_contacts_between_molecules_Å": {"H···H": 2.08, "C···H": 2.9, "C···C": 3.53}, "space_group": "P2_1/c", "hall_symbol": "-P 2ybc", "cell_Å_and_degrees": [10.013, 11.533, 17.171, 90.0, 101.086, 90.0], "fractional_sites": "Zr 0.2914 0.1381 0.6051; N 0.0594 0.1646 0.5762; N 0.1558 0.0761 0.6911; C 0.9037 0.2981 0.4892; C 0.0457 0.0542 0.8070; C 0.2849 0.9889 0.8117; C 0.0943 0.8778 0.7295; C 0.2866 0.3375 0.7541; C 0.5529 0.1667 0.7815; C 0.2522 0.4374 0.5802; C 0.6574 0.1546 0.6205; C 0.4848 0.3288 0.4987; C 0.9480 0.1732 0.5083; C 0.1442 0.9994 0.7587; C 0.3986 0.9646 0.6099; C 0.2534 0.1391 0.4702; C 0.0454 0.0951 0.6358; C 0.3730 0.3043 0.6952; C 0.4857 0.2258 0.7063; C 0.3544 0.3480 0.6158; C 0.5342 0.2194 0.6335; C 0.4548 0.2964 0.5779; H 0.8200 0.3007 0.4370; H 0.9884 0.3506 0.4758; H 0.8675 0.3387 0.5395; H 0.0809 0.1418 0.8271; H 0.0407 0.0008 0.8596; H 0.9416 0.0616 0.7718; H 0.3581 0.9481 0.7798; H 0.2798 0.9352 0.8642; H 0.3234 0.0752 0.8322; H 0.9929 0.8802 0.6906; H 0.0870 0.8209 0.7802; H 0.1663 0.8381 0.6960; H 0.3135 0.2883 0.8097; H 0.1776 0.3227 0.7305; H 0.2987 0.4304 0.7695; H 0.5505 0.0714 0.7769; H 0.5057 0.1915 0.8318; H 0.6612 0.1926 0.7968; H 0.1593 0.4332 0.6055; H 0.2220 0.4272 0.5153; H 0.2946 0.5256 0.5913; H 0.6476 0.1261 0.5585; H 0.6762 0.0768 0.6581; H 0.7493 0.2099 0.6346; H 0.5589 0.4009 0.5049; H 0.3929 0.3579 0.4575; H 0.5288 0.2559 0.4707; H 0.8603 0.1218 0.5195; H 0.9792 0.1344 0.4557; H 0.3190 0.8976 0.5925; H 0.4578 0.9395 0.6686; H 0.4681 0.9610 0.5671; H 0.3463 0.1258 0.4458; H 0.2037 0.2195 0.4438; H 0.1833 0.0664 0.4496; H 0.9463 0.0528 0.6370"}, "gas": {"Zr(C5Me5)(C7H15N2)(Me)2": {"search": "The learned potential OrbMol-v2 relaxed 32 shaken starts, with any groups turned, and no other isomer tried. DFT relaxed the shape that it has in the crystal's start, and the potential's lowest. They ended within 0.3 kJ/mol.", "ligand_atoms_at_bonding_distance": "Zr has 7 C and 2 N", "dipole_D": 2.46, "structure_Å": "Zr -0.335 -0.337 -0.408; N -0.840 1.878 -0.763; N -1.078 1.000 1.308; C -0.097 3.366 -2.585; C -3.251 0.782 2.492; C -1.438 2.297 3.381; C -1.145 -0.183 3.436; C 1.283 -2.780 1.678; C 1.118 -3.433 -1.438; C 2.273 0.277 1.968; C 2.079 -0.867 -3.038; C 2.687 1.453 -0.898; C -1.276 2.771 -1.822; C -1.731 0.984 2.635; C -1.759 -2.009 0.165; C -1.067 -0.463 -2.552; C -1.406 1.947 0.431; C 1.511 -1.805 0.563; C 1.447 -2.103 -0.833; C 1.934 -0.447 0.699; C 1.847 -0.938 -1.561; C 2.135 0.089 -0.611; H -0.452 4.035 -3.384; H 0.502 2.568 -3.049; H 0.559 3.940 -1.913; H -3.715 1.608 1.931; H -3.731 0.738 3.483; H -3.462 -0.159 1.962; H -0.351 2.452 3.467; H -1.867 2.268 4.395; H -1.869 3.167 2.861; H -1.308 -1.135 2.910; H -1.627 -0.247 4.424; H -0.066 -0.044 3.588; H 0.535 -3.540 1.408; H 0.933 -2.283 2.595; H 2.218 -3.312 1.928; H 0.578 -3.327 -2.391; H 0.495 -4.043 -0.768; H 2.038 -4.008 -1.647; H 1.996 -0.309 2.855; H 1.770 1.254 2.039; H 3.361 0.462 2.024; H 1.951 0.154 -3.427; H 1.391 -1.519 -3.594; H 3.109 -1.185 -3.283; H 2.522 1.750 -1.943; H 3.777 1.478 -0.715; H 2.230 2.224 -0.258; H -1.896 3.583 -1.390; H -1.922 2.221 -2.531; H -2.786 -1.600 0.077; H -1.660 -2.432 1.179; H -1.688 -2.848 -0.550; H -0.986 -1.488 -2.959; H -0.593 0.223 -3.274; H -2.146 -0.211 -2.513; H -2.147 2.743 0.657"}}}, "run_times": ["r²SCAN single point on a molecule, to choose its spin, in VASP (58 atoms): 69 s on 16 vCPUs (AMD EPYC).", "rev-vdW-DF2 relaxation of a crystal and its cell in VASP (232 atoms): 2,723 s on 32 vCPUs (AMD EPYC).", "single points on a crystal, up to r²SCAN+rVV10, in VASP (232 atoms): 527 s on 32 vCPUs (Intel Xeon).", "single points on a crystal, up to PBE0, in VASP (232 atoms): 3,346 s on 32 vCPUs (AMD EPYC).", "rev-vdW-DF2 single point on a molecule in its crystal's shape, in VASP (58 atoms): 184 s on 16 vCPUs (AMD EPYC).", "a search of a molecule's shapes, with the learned potential OrbMol-v2 (58 atoms): 308 s on 8 vCPUs (Intel Xeon).", "rev-vdW-DF2 relaxation of a molecule in VASP, 2 runs (58 atoms): 1,656 to 2,821 s each on 16 vCPUs (AMD EPYC).", "single points on a molecule, up to r²SCAN+rVV10, in VASP (58 atoms): 742 s on 16 vCPUs (AMD EPYC).", "single points on a molecule, up to PBE0, in VASP (58 atoms): 232 s on 16 vCPUs (AMD EPYC)."]}